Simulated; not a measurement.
{"material": "HfSi₂ on diamond(001)", "family": "contacts to diamond", "design": {"semiconductor": "diamond", "face": "(001)", "contact": "HfSi2", "termination": null}, "name": "HfSi₂ on diamond(001)", "semiconductor": "diamond", "semiconductor_face": "(001)", "contact": "HfSi2", "contact_structure": "C49", "contact_space_group": "Cmcm", "spin": "none, so any magnetic order is left out", "terminating_element": null, "segregated_element": null, "method": "Periodic cells of alternating semiconductor and contact, each with two interfaces and its own orientation of the contact, which takes the strain. The learned potential PET-MAD chose each cell's endings and arrangement. Our DFT code then relaxed all but the semiconductor's middle in r²SCAN (PAW, 480 eV). A barrier joins r²SCAN's Fermi level to the bulk's HSE06 band edges through the electrostatic potential in that middle, with spin–orbit coupling in the valence edge. It and the interface energy are means of the cell's two interfaces. The interface energy is against the bulk semiconductor and the strained contact, whose strain energy is the learned potential's, at the chemical potentials given, and against the pure element for any added atoms. A relaxation has settled once its forces are under 0.12 eV/Å and the next step promises under 0.03 eV, or once they are under 0.35 eV/Å and two steps have gained under 0.03 eV.", "check_against_measurements": {"summary": "This method failed its comparison with measurements on such contacts. Against published hole barriers of 38 contacts on bare or terminated diamond, it was 0.62 eV off (root mean square), and 0.31 eV too high on average. The difference between two contacts or terminations was 0.66 eV off, which ties with the 0.67 eV of predicting none. Compounds and interface energies are unchecked. That comparison came before terminated faces were made to keep their order, and a rerun of most of those cases was no better. The calculated gap is 5.30 eV, against a measured 5.47 (as quoted by Baumann and Nemanich, Journal of Applied Physics 83, 2072, 1998). So these values are this method's, and aren't known to be a real contact's.", "properties": {}}, "notes": ["with one cell, the barrier is that of the arrangement found, and another search could give a different one", "every interface is clean and at 0 K; the search lets the outer 3 to 4 Å of each crystal mix, which for a reactive metal can take up most or all of the contact, as that may be only 11 Å thick", "the search is short and can miss the lowest arrangement, and the barriers have no image lowering or band bending", "the k-mesh is shifted to leave out the zone's centre, so states at a band's very edge aren't sampled; a negative barrier means that the Fermi level lies in the band, and its size is rough", "VASP supplied the band edges' small steps from the k-mesh to the true extrema, and the spin–orbit shift"], "electron_barrier_eV": 3.37, "hole_barrier_eV": 1.93, "hse06_band_gap_eV": 5.3, "interface_energy_J_per_m2": 3.21, "values_are": "means over the cells", "cells_without_a_result": 0, "barrier_standard_error_eV": 0.14, "barrier_standard_error_is": "from the 0.14 eV by which such a contact's cells usually scatter", "chemical_potentials_against_the_elements_eV": {"C": 0.0, "Hf": -0.84, "Si": -0.42}, "cells": [{"contact_face": "(010)", "contact_strains_percent": [-2.2, -2.6], "area_angstrom2": 25.4, "formula": "C88Hf8Si12", "electron_barrier_eV": 3.37, "hole_barrier_eV": 1.93, "interface_energy_J_per_m2": 3.21, "k_mesh": [6, 6, 1], "largest_force_eV_per_angstrom": 0.131, "relaxation_settled": true, "thickest_mixed_layer_angstrom": 0.0, "contact_atoms": 20, "contact_atoms_over_3.6_angstrom_from_the_semiconductors": 16, "structure_from_the_learned_potential": {"lattice_angstrom": [[5.035, 0.0, 0.0], [0.0, 5.035, 0.0], [-2.515, 1.246, 33.506]], "species": ["Si", "Si", "Si", "Si", "Hf", "Hf", "C", "C", "C", "C", "C", "C", "C", "C", "C", "C", "C", "C", "C", "C", "C", "C", "C", "C", "C", "C", "C", "C", "C", "C", "C", "C", "C", "C", "C", "C", "C", "C", "C", "C", "C", "C", "C", "C", "C", "C", "C", "C", "C", "C", "C", "C", "C", "C", "C", "C", "C", "C", "C", "C", "C", "C", "C", "C", "C", "C", "C", "C", "C", "C", "C", "C", "C", "C", "C", "C", "C", "C", "C", "C", "C", "C", "C", "C", "C", "C", "C", "C", "C", "C", "C", "C", "C", "C", "Hf", "Hf", "Si", "Si", "Si", "Si", "Hf", "Hf", "Si", "Si", "Si", "Si", "Hf", "Hf"], "cartesian_positions_angstrom": [[5.03, 3.798, -13.483], [2.534, 1.25, -13.48], [5.028, 1.251, -13.474], [2.535, 3.8, -13.473], [1.262, 2.529, -11.426], [3.78, 0.01, -11.284], [2.529, 1.619, -9.758], [2.529, 3.432, -9.759], [5.027, 3.426, -9.757], [5.033, 1.616, -9.76], [3.782, 1.354, -8.931], [1.261, 3.703, -8.915], [3.777, 3.696, -8.93], [1.262, 1.342, -8.912], [1.266, 0.004, -8.09], [3.778, 0.008, -8.081], [1.265, 2.524, -7.924], [3.779, 2.526, -7.926], [5.04, 0.005, -7.172], [2.522, 5.039, -7.166], [0.003, 2.521, -7.075], [2.523, 2.519, -7.071], [5.044, 1.247, -6.231], [2.521, 1.246, -6.228], [2.517, 3.794, -6.229], [5.036, 3.797, -6.233], [1.262, 1.248, -5.338], [3.786, 1.252, -5.343], [1.255, 3.79, -5.341], [3.78, 3.793, -5.34], [1.261, 2.521, -4.453], [3.776, 0.006, -4.448], [3.777, 2.521, -4.454], [1.258, 0.001, -4.446], [2.518, 2.518, -3.561], [2.518, 0.0, -3.561], [0.0, 2.518, -3.561], [0.0, 0.0, -3.561], [2.518, 3.777, -2.67], [2.518, 1.259, -2.67], [0.0, 3.777, -2.67], [0.0, 1.259, -2.67], [3.777, 1.259, -1.78], [3.777, 3.777, -1.78], [1.259, 1.259, -1.78], [1.259, 3.777, -1.78], [3.777, 2.518, -0.89], [3.777, 5.036, -0.89], [1.259, 2.518, -0.89], [1.259, 5.036, -0.89], [0.0, 0.0, 0.0], [0.0, 2.518, 0.0], [2.518, 0.0, 0.0], [2.518, 2.518, 0.0], [0.0, 1.259, 0.89], [0.0, 3.777, 0.89], [2.518, 1.259, 0.89], [2.518, 3.777, 0.89], [1.259, 3.777, 1.78], [1.259, 1.259, 1.78], [3.777, 3.777, 1.78], [3.777, 1.259, 1.78], [1.259, 0.0, 2.67], [1.259, 2.518, 2.67], [3.777, 0.0, 2.67], [3.777, 2.518, 2.67], [2.518, 2.518, 3.561], [2.518, 0.0, 3.561], [5.036, 2.518, 3.561], [5.036, 0.0, 3.561], [2.522, 1.247, 4.449], [0.004, 1.248, 4.448], [2.526, 3.788, 4.45], [0.004, 3.788, 4.45], [3.782, 3.795, 5.339], [1.263, 1.247, 5.336], [3.781, 1.244, 5.336], [1.265, 3.791, 5.334], [3.781, 2.518, 6.179], [1.263, 2.52, 6.181], [1.27, 0.0, 6.276], [3.783, 5.038, 6.283], [2.522, 2.519, 7.03], [0.004, 2.52, 7.034], [2.523, 5.036, 7.193], [0.011, 5.037, 7.2], [0.0, 1.34, 8.024], [0.005, 3.701, 8.024], [2.521, 3.689, 8.036], [2.521, 1.348, 8.036], [3.773, 3.427, 8.867], [1.271, 3.425, 8.87], [3.769, 1.616, 8.869], [1.27, 1.613, 8.869], [2.522, 5.035, 10.394], [0.003, 2.519, 10.537], [1.279, 3.791, 12.584], [3.769, 1.242, 12.586], [1.276, 1.242, 12.591], [3.772, 3.792, 12.592], [0.005, 5.034, 14.734], [2.521, 2.515, 14.735], [2.523, 5.032, 15.531], [0.003, 2.517, 15.519], [3.783, 3.772, 17.097], [1.262, 1.256, 17.086], [1.264, 3.773, 17.882], [3.781, 1.255, 17.883]]}, "structure_relaxed_in_r2scan": {"lattice_angstrom": [[5.035, 0.0, 0.0], [0.0, 5.035, 0.0], [-2.517, 1.259, 33.577]], "species": ["Si", "Si", "Si", "Si", "Hf", "Hf", "C", "C", "C", "C", "C", "C", "C", "C", "C", "C", "C", "C", "C", "C", "C", "C", "C", "C", "C", "C", "C", "C", "C", "C", "C", "C", "C", "C", "C", "C", "C", "C", "C", "C", "C", "C", "C", "C", "C", "C", "C", "C", "C", "C", "C", "C", "C", "C", "C", "C", "C", "C", "C", "C", "C", "C", "C", "C", "C", "C", "C", "C", "C", "C", "C", "C", "C", "C", "C", "C", "C", "C", "C", "C", "C", "C", "C", "C", "C", "C", "C", "C", "C", "C", "C", "C", "C", "C", "Hf", "Hf", "Si", "Si", "Si", "Si", "Hf", "Hf", "Si", "Si", "Si", "Si", "Hf", "Hf"], "cartesian_positions_angstrom": [[5.022, 3.79, -13.486], [2.533, 1.245, -13.485], [5.024, 1.245, -13.497], [2.531, 3.789, -13.496], [1.259, 2.517, -11.427], [3.776, -0.0, -11.258], [2.531, 1.622, -9.757], [2.532, 3.409, -9.758], [5.021, 3.41, -9.757], [5.02, 1.624, -9.759], [3.776, 1.347, -8.913], [1.258, 3.703, -8.922], [3.777, 3.686, -8.912], [1.258, 1.332, -8.922], [1.259, -0.0, -8.096], [3.775, -0.001, -8.082], [1.259, 2.517, -7.943], [3.775, 2.516, -7.917], [5.036, -0.001, -7.172], [2.516, 5.035, -7.17], [0.003, 2.517, -7.076], [2.513, 2.517, -7.074], [5.034, 1.245, -6.232], [2.516, 1.245, -6.23], [2.518, 3.79, -6.23], [5.036, 3.789, -6.231], [1.257, 1.246, -5.343], [3.776, 1.246, -5.341], [1.259, 3.789, -5.342], [3.777, 3.788, -5.341], [1.259, 2.517, -4.456], [3.776, -0.001, -4.448], [3.777, 2.517, -4.455], [1.259, 0.0, -4.447], [2.518, 2.518, -3.561], [2.518, 0.0, -3.561], [0.0, 2.518, -3.561], [0.0, 0.0, -3.561], [2.518, 3.777, -2.67], [2.518, 1.259, -2.67], [0.0, 3.777, -2.67], [0.0, 1.259, -2.67], [3.777, 1.259, -1.78], [3.777, 3.777, -1.78], [1.259, 1.259, -1.78], [1.259, 3.777, -1.78], [3.777, 2.518, -0.89], [3.777, 5.036, -0.89], [1.259, 2.518, -0.89], [1.259, 5.036, -0.89], [0.0, 0.0, 0.0], [0.0, 2.518, 0.0], [2.518, 0.0, 0.0], [2.518, 2.518, 0.0], [0.0, 1.259, 0.89], [0.0, 3.777, 0.89], [2.518, 1.259, 0.89], [2.518, 3.777, 0.89], [1.259, 3.777, 1.78], [1.259, 1.259, 1.78], [3.777, 3.777, 1.78], [3.777, 1.259, 1.78], [1.259, 0.0, 2.67], [1.259, 2.518, 2.67], [3.777, 0.0, 2.67], [3.777, 2.518, 2.67], [2.518, 2.518, 3.561], [2.518, 0.0, 3.561], [5.036, 2.518, 3.561], [5.036, 0.0, 3.561], [2.519, 1.247, 4.45], [0.0, 1.247, 4.451], [2.518, 3.789, 4.45], [-0.0, 3.789, 4.451], [3.777, 3.787, 5.34], [1.259, 1.248, 5.339], [3.778, 1.248, 5.34], [1.259, 3.787, 5.339], [3.78, 2.518, 6.187], [1.256, 2.517, 6.186], [1.257, -0.0, 6.276], [3.778, 5.035, 6.278], [2.517, 2.518, 7.028], [0.001, 2.517, 7.052], [2.517, 5.036, 7.188], [0.001, 5.035, 7.204], [-0.0, 1.331, 8.031], [-0.001, 3.703, 8.031], [2.518, 3.688, 8.021], [2.518, 1.347, 8.021], [3.762, 3.412, 8.866], [1.273, 3.411, 8.867], [3.762, 1.624, 8.868], [1.272, 1.623, 8.866], [2.518, 5.035, 10.366], [0.0, 2.518, 10.535], [1.272, 3.789, 12.605], [3.765, 1.246, 12.605], [1.274, 1.245, 12.594], [3.763, 3.79, 12.593], [0.0, 5.035, 14.762], [2.519, 2.517, 14.772], [2.52, 5.033, 15.565], [-0.001, 2.519, 15.553], [3.779, 3.774, 17.131], [1.258, 1.26, 17.119], [1.26, 3.776, 17.913], [3.778, 1.258, 17.923]]}}], "notes_on_the_results": {"notes": ["the chemical potentials given are in the middle of the range that the two crystals allow; the search could add or remove atoms at those, as if from a reservoir, and the interface energy includes what that gained; had the two crystals been their only source, with pure elements left over, the same cells would give about 3.7 J/m², or less if those elements reacted in turn"]}, "run_times": ["structure search with the learned potential PET-MAD (108 atoms): 980 s on 16 vCPUs (AMD EPYC).", "r²SCAN relaxation in our DFT code (108 atoms): 415 s on 16 vCPUs (Intel Xeon).", "r²SCAN single point in our DFT code (108 atoms): 174 s on 16 vCPUs (AMD EPYC)."]}